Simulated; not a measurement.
{"material": "amorphous Ge₃₁Sb₂₂Se₄₇", "nominal_atomic_percent": {"Ge": 31.0, "Sb": 22.0, "Se": 47.0}, "how_its_cells_were_made": "A learned potential (a NEP) cooled 6 melts of about 100 atoms (starting temperature 1200 K) at 0.7 K/ps, under 0.3 GPa, and another, PET-MAD, annealed them. VASP, in r²SCAN+rVV10 without spin, then relaxed each glass's atoms and volume at 0 K. The melts were cooled under a load, which was chosen to bring six trial glasses near their measured densities. So fast a quench leaves more disorder than a real glass has, and the composition may really crystallise or unmix.", "cell": "Number 4 of 6. One cell's values scatter about the glass's.", "atoms_in_the_cell": {"Ge": 31, "Sb": 22, "Se": 47}, "structure": {"method": "A learned potential's quench, last relaxed in r²SCAN+rVV10 by our DFT code.", "cubic_cell_side_angstrom": 14.099, "positions_angstrom": {"Ge": [[0.24, 6.09, 8.11], [11.4, 5.87, 0.91], [9.62, 7.92, 12.73], [4.68, 11.25, 2.97], [4.2, 12.42, 5.17], [2.87, 4.19, 10.03], [1.42, 12.89, 8.0], [10.85, 7.69, 6.64], [5.85, 9.09, 2.11], [5.39, 6.53, 9.48], [10.25, 5.72, 11.73], [6.06, 4.36, 8.56], [1.29, 12.63, 11.86], [13.2, 5.91, 10.39], [11.85, 13.21, 11.56], [7.74, 9.11, 7.59], [6.71, 7.66, 3.99], [8.88, 6.37, 3.84], [10.4, 0.3, 8.22], [4.73, 3.77, 1.61], [3.82, 2.37, 12.85], [7.39, 9.46, 10.75], [7.94, 2.03, 2.05], [7.79, 2.69, 13.68], [5.16, 6.56, 5.68], [9.58, 13.53, 6.0], [11.63, 13.53, 2.36], [13.67, 8.16, 13.27], [8.64, 3.81, 11.42], [13.75, 1.07, 5.9], [7.39, 9.0, 13.37]], "Sb": [[7.88, 13.63, 3.04], [3.27, 0.87, 4.66], [10.4, 0.71, 13.16], [8.0, 1.2, 9.19], [13.07, 5.67, 5.72], [0.19, 11.93, 0.15], [10.37, 3.03, 2.7], [4.92, 12.91, 9.16], [0.79, 3.5, 4.94], [0.24, 8.61, 5.4], [7.22, 0.86, 6.36], [2.77, 6.12, 4.53], [4.57, 11.56, 12.93], [11.26, 0.93, 4.48], [9.72, 10.75, 4.73], [4.21, 10.32, 10.32], [12.45, 4.46, 12.78], [12.5, 1.97, 8.23], [9.11, 3.89, 5.1], [13.66, 6.08, 2.39], [0.55, 11.65, 4.5], [7.28, 12.65, 12.57]], "Se": [[1.59, 3.22, 11.69], [9.05, 5.73, 1.47], [3.8, 5.91, 2.15], [13.32, 12.68, 6.57], [7.41, 12.47, 9.91], [2.57, 11.82, 2.12], [8.4, 3.89, 8.7], [3.13, 2.13, 1.13], [6.42, 0.98, 12.55], [10.62, 8.01, 4.07], [2.29, 1.0, 7.05], [0.45, 6.02, 13.93], [12.2, 11.23, 12.84], [5.25, 8.1, 0.02], [10.98, 6.08, 9.51], [13.91, 0.24, 10.99], [1.65, 10.83, 10.32], [10.8, 2.46, 11.21], [8.53, 6.91, 7.03], [7.94, 9.99, 1.42], [13.92, 3.54, 2.51], [1.14, 9.51, 0.29], [3.45, 6.37, 10.8], [4.77, 2.74, 9.7], [3.41, 13.78, 12.0], [5.65, 4.27, 6.24], [13.54, 8.26, 10.96], [2.81, 11.22, 6.69], [5.92, 4.35, 13.73], [9.81, 9.56, 11.01], [10.49, 10.15, 7.1], [10.88, 12.44, 9.54], [1.08, 8.34, 7.81], [6.24, 3.18, 3.34], [6.17, 12.52, 6.74], [11.29, 3.88, 6.86], [12.62, 0.74, 0.58], [0.94, 0.24, 3.66], [2.02, 4.5, 7.82], [5.69, 13.17, 1.82], [9.67, 12.72, 1.32], [2.44, 8.61, 3.97], [7.16, 9.8, 5.1], [5.1, 8.06, 7.62], [7.19, 6.93, 10.9], [11.47, 8.32, 0.32], [12.53, 11.36, 2.87]]}}, "density": {"method": "The volume that VASP's r²SCAN+rVV10 gave after the learned potential's quench.", "known_error": "It was about 4% under the measured density in 32 chalcogenide glasses and films.", "g_per_cm3": 5.12}, "thermal_conductivity": {"method": "Calculated by the harmonic theory of Allen and Feldman, in r²SCAN+rVV10 without spin, by our plane-wave PAW DFT code. That relaxed the cell's atoms again at its volume, to 0.003 eV/Å, and found its force constants by perturbation theory, at 300 eV and Γ. They were interpolated to 4×4×4 wavevectors. The long-ranged forces of the Born charges are left out in this cell, and the levels there are smeared by 0.05 eV. A mode's diffusivity sums its couplings to the others by the heat flux, and we gave that sum's delta function a Gaussian's standard deviation of 0.38 meV, which is four spacings of the lower half of the modes. The modes have Bose–Einstein statistics, and the structure is frozen at every temperature. Anharmonicity, the long free paths of sound waves, any electrons' heat and a film's interfaces are left out.", "known_error": "It usually reads low, and it failed its check on changes. For about 35 chalcogenide glasses and films at room temperature, it gave a median of about 0.75 of the measured value, and 0.6 to 1.15 for eight in ten. Most bulk selenides read about 0.7, as did Ge₂Sb₂Te₅, the best-measured film, while one laboratory's films and two Te-rich glasses mostly read high. It followed the changes among bulk Ge–Ga–Se glasses, but among like tellurides it did worse than assuming none. Other temperatures are unchecked, and many such glasses soften or crystallise below 600 K.", "at_300_k_w_per_m_k": 0.171, "along_x_y_and_z_at_300_k_w_per_m_k": [0.16, 0.174, 0.178], "by_temperature_w_per_m_k": {"100 K": 0.156, "150 K": 0.164, "200 K": 0.168, "250 K": 0.17, "300 K": 0.171, "400 K": 0.172, "500 K": 0.172, "600 K": 0.172}, "notes_on_the_results": {"cautions": ["Its response to a field was very uneven, or off by over 10% by the program's estimate, so it was run again without the field."]}}, "run_times": ["r²SCAN+rVV10 relaxation, perturbation theory with a field and Allen–Feldman sums in our DFT code (100 atoms): 1,001 s on 16 vCPUs (AMD EPYC).", "r²SCAN+rVV10 relaxation, perturbation theory and Allen–Feldman sums in our DFT code (100 atoms): 828 s on 16 vCPUs (AMD EPYC)."]}